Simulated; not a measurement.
{"formula": "La2Pt3InGa4", "space_group": "P-4m2", "property": "orbital make-up of the electronic states", "method": {"name": "r²SCAN, with Löwdin's projections of the states", "program": "our DFT code", "known_error": "In our tests on 61 crystals, our DFT code and VASP agreed within 0.05 eV on a centre and 1 point on a share nine times in ten, but another choice of orbitals often changes a share by 10 to 60% of itself, and typically moves a centre by 0.1 eV, or by 0.3 for an early metal's d and 0.7 for a metal's p."}, "notes": ["Our DFT code projects the states on free atoms' orbitals, made orthogonal by Löwdin's method, and our own script averages over energy, so counts and shares are approximate.", "A shell's centre is the mean energy of the middle 80% of its filled states, over all its element's atoms, and its marks are the means around their 10% and 90% points. Its count includes its share of the bonds, so a formally empty shell has one too.", "Energies are from the Fermi level, and states are counted down to −12 eV, or −17 for La 5d, In 5s, In 5p, Ga 4s and Ga 4p. A shell may have gaps between its marks, so its centre is a mean and needn't be a level. Weight in a distant band can pull a mark far out, and the centre too.", "Densities of states are of both spins, and are converged to about 5%, except beside narrow peaks and in dips. Those at the Fermi level are averaged over about 0.1 eV, so beside a steep edge they take in its tail.", "The rest of the states lies in shells that aren't named, such as most elements' outer s, or in no orbital, as between the atoms. Most metals' empty p shells aren't projected on, so their neighbours' counts and shares take in part of that weight.", "The d shell of La is wide enough to take in part of the neighbours' states, so its weight in the filled states and at the Fermi level can be too high.", "The f shell of La is empty in the free atom, so its count is mixed in from other states, and its weight in the filled states and at the Fermi level depends much on the projection.", "These states are calculated without spin–orbit coupling, which would split In 5p and Pt 5d."], "structure": {"cell": {"a": 4.358, "c": 10.697}, "sites": [["La", "2g", 0, 0.5, 0.2614], ["Pt", "1a", 0, 0, 0], ["Pt", "2g", 0, 0.5, 0.6229], ["In", "1b", 0.5, 0.5, 0], ["Ga", "1c", 0.5, 0.5, 0.5], ["Ga", "1d", 0, 0, 0.5], ["Ga", "2g", 0, 0.5, 0.8541]], "relaxed_in": "r²SCAN", "starting_structure": "a calculated one from the Alexandria database"}, "values": {"filled_shells": {"La 5d": {"electrons_per_atom": 2.0, "centre_eV": -2.5, "lower_mark_eV": -7.0, "upper_mark_eV": -0.3}, "La 4f": {"electrons_per_atom": 0.2, "centre_eV": -1.84, "lower_mark_eV": -4.8, "upper_mark_eV": -0.2}, "Pt 5d": {"electrons_per_atom": 8.9, "centre_eV": -3.43, "lower_mark_eV": -5.0, "upper_mark_eV": -1.8}, "In 5s": {"electrons_per_atom": 0.9, "centre_eV": -6.42, "lower_mark_eV": -9.2, "upper_mark_eV": -1.9}, "In 5p": {"electrons_per_atom": 2.1, "centre_eV": -3.62, "lower_mark_eV": -7.7, "upper_mark_eV": -0.7}, "Ga 4s": {"electrons_per_atom": 1.1, "centre_eV": -6.7, "lower_mark_eV": -9.0, "upper_mark_eV": -1.7}, "Ga 4p": {"electrons_per_atom": 2.1, "centre_eV": -3.05, "lower_mark_eV": -6.7, "upper_mark_eV": -0.4}}, "states_at_the_fermi_level_per_eV_per_atom": 0.49, "mean_states_per_eV_per_atom_in_ranges_from_the_fermi_level": {"−1.5 to 0 eV": 0.54, "−0.3 to 0 eV": 0.59, "0 to 0.3 eV": 0.49, "0 to 1.5 eV": 0.37}, "shares_at_the_fermi_level_percent": {"Ga 4p": 37, "La 5d": 29, "Pt 5d": 16, "In 5p": 5, "La 4f": 3, "Ga 4s": 3, "the rest": 6}, "states_at_the_fermi_level_per_eV_per_atom_of_its_element": {"La 5d": 0.72, "La 4f": 0.083, "Pt 5d": 0.26, "In 5s": 0.019, "In 5p": 0.26, "Ga 4s": 0.034, "Ga 4p": 0.45}}, "ground_state": {"method": "r²SCAN", "program": "our DFT code", "energy_above_hull_meV_per_atom": 26, "magnetic_order": "none"}, "notes_on_the_results": {"notes": ["Within 1.5 eV of the Fermi level the density of states, per eV and atom and averaged over about 0.1 eV, is highest (0.67) at −0.25 eV. Within 1.5 eV of the Fermi level it is lowest (0.25) at +1.35 eV."]}, "run_times": {"this_property": ["Our DFT code, r²SCAN single point with density of states (10 atoms, 256 k-points, 1,350-point k-mesh for the density of states): 34 s on 16 vCPUs (AMD EPYC)."]}}